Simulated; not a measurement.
{"formula": "ScIr5P", "space_group": "P4/mmm", "property": "optical response and colour of a metal", "method": {"name": "r²SCAN", "program": "dft", "known_error": "In our tests on 21 metals, its reflectance near 633 nm missed the measured one by 4 percentage points in the median, but by 19 to 28 in copper, TiN and AuAl₂, and in an earlier test by 38 in VN."}, "notes": ["The spectrum is that of independent particles, without local fields or spin–orbit coupling. The free electrons' damping isn't calculated, but taken as 0.1 eV. The transitions between bands are smeared by 0.1 eV, and their lifetimes, which would smooth peaks and dips, are left out.", "A reflectance is a flat surface's at normal incidence, and the colour is that of its mirror reflection in daylight. They and ε are means over polarisations. The film is free-standing and has that mean ε, and the sunlight is AM1.5G. The sphere is far smaller than the wavelength, and a value for a range is a mean over photon energy. The dip is the lowest clear local minimum from 390 to 750 nm, and its place is only rough.", "The lowest plasmon is taken as the first energy at which ε₁ rises through zero with an ε₂ under 2, or under 5 if that zero is sharp."], "structure": {"cell": {"a": 3.935, "c": 6.684}, "sites": [["Sc", "1a", 0, 0, 0], ["Ir", "1c", 0.5, 0.5, 0], ["Ir", "4i", 0, 0.5, 0.2943], ["P", "1d", 0.5, 0.5, 0.5]], "relaxed_in": "r²SCAN", "starting_structure": "a calculated one from the Alexandria database"}, "values": {"unscreened_plasma_energy_of_free_electrons_eV": 5.04, "least_unscreened_plasma_energy_over_polarisations_eV": 4.68, "polarisation_of_plasmon_and_onset": "across c", "lowest_plasmon_eV": null, "interband_onset_eV": null, "reflectance_percent": {"450 nm": 51, "550 nm": 51, "633 nm": 52, "650 nm": 53}, "permittivity_at_633_nm": {"ε1": 1.9, "ε2": 21}, "dip_in_reflectance": {"wavelength_nm": 470, "reflectance_percent": 50}, "interband_ε2": {"0.5 eV": 60, "0.75 eV": 52, "1 eV": 52, "1.25 eV": 32, "1.5 eV": 30, "2 eV": 20, "3 eV": 24, "5 eV": 12}, "colour_CIELAB": {"L*": 77, "a*": 0, "b*": 0, "C*": 0}, "sunlight_absorbed_by_an_opaque_piece_percent": 39, "daylight_through_a_10_nm_film_percent": 21, "width_of_hyperbolic_range_eV": 0.0, "absorption_of_a_small_sphere_in_water_um2_per_um3": {"400 to 700 nm": 11, "700 to 1350 nm": 4.5}, "mean_interband_ε2_from_800_to_2500_nm": 45}, "ground_state": {"method": "r²SCAN", "program": "dft", "energy_above_hull_meV_per_atom": 82, "magnetic_order": "none"}, "notes_on_the_results": {"notes": ["The free electrons' plasma energy is 5.04 eV (5.2 across c and 4.7 along c). The plasmon is given for light polarised across c, where the crystal conducts best. That polarisation's ε₁ first rises through zero at 1.33 eV, but with an ε₂ of 35 that is too damped to count as a plasmon. That polarisation has no plasmon up to 24 eV.", "Up to 8 eV, the mean ε₂ of the transitions between bands has a local peak of 25 at 3.1 eV. For light polarised across c, the ε₂ of the transitions between bands is already over 1 at 0.3 eV, the lowest energy that is looked at, so no onset is given.", "At 633 nm, depending on the polarisation, it reflects 56% across c and 46% along c, a contrast of 10 points.", "The absorption of a small sphere of it in water has no strong, clear peak between 0.5 and 5 eV, but rises to 43 μm² per μm³ by 5 eV. The sphere's plasmon needs ε₁ near −3.5 and a small ε₂.", "From 1.34 eV to 1.47 eV, ε₁ is negative for one polarisation and positive for another, and that is the widest of several such stretches. But to count as hyperbolic it has to be larger in size than ε₂ in both, and no such range is 0.05 eV wide. Within that stretch it comes nearest at 1.40 eV, where ε is 0.36 + 35i across c and −15 + 28i along c."]}, "run_times": {"this_property": ["r²SCAN single point with independent-particle optics (7 atoms, 576 k-points, 115 bands, k·p interpolation between the k-points): 2.0 min on 4 vCPUs (Intel Xeon)."]}}